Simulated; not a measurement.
{"formula": "Ca2Mg3Pd", "space_group": "R-3m", "property": "electric field gradients and quadrupole couplings", "method": {"name": "r²SCAN", "program": "dft", "known_error": "In our tests on 74 crystals, 83 quadrupole couplings of various elements lay typically 10% from the measured ones, and within 25% four times in five, though small ones can be far off."}, "notes": ["The gradients are for atoms at rest. Vzz is the tensor's principal value of largest size. A coupling is the size of eQVzz/h, for the isotope's tabulated quadrupole moment Q (Stone, IAEA, INDC(NDS)-0833, 2021)."], "caution": "Some of these results are doubtful; see the notes after them.", "values": {"sites": {"Ca": {"Vzz_1e21_V_per_m2": null}, "Mg": {"Vzz_1e21_V_per_m2": -0.56, "asymmetry": 0.1, "Vzz_axis": "at 23° to its shortest bond (to Pd)", "isotope": "25Mg", "quadrupole_coupling_size_MHz": 2.68, "highest_NQR_line_MHz": 0.802}, "Pd": {"Vzz_1e21_V_per_m2": null}}}, "structure": {"cell": {"a": 5.994, "c": 14.224}, "sites": [["Ca", "6c", 0, 0, 0.3728], ["Mg", "9d", 0.5, 0, 0.5], ["Pd", "3a", 0, 0, 0]], "relaxed_in": "r²SCAN", "starting_structure": "a calculated one from the Alexandria database"}, "ground_state": {"method": "r²SCAN", "program": "dft", "energy_above_hull_meV_per_atom": 81, "magnetic_order": "none"}, "notes_on_the_results": {"notes": ["In 10²¹ V/m², Vzz comes out as −0.15 (asymmetry 0.00) at Ca and +0.09 (asymmetry 0.00) at Pd. That isn't given as a value, since it changes much with the k-points.", "Among the atoms of Mg, Vzz lies along 3 different directions."]}, "run_times": {"this_property": ["r²SCAN single point with electric field gradients (6 atoms, 14×14×14 k-mesh): 9 s on 16 vCPUs (AMD EPYC).", "r²SCAN single point with electric field gradients (6 atoms, 11×11×11 k-mesh): 17 s on 4 vCPUs (AMD EPYC).", "Together these used 3.5 vCPU-minutes."]}}